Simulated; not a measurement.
{"formula": "PrPt4B", "space_group": "P6/mmm", "property": "plasma frequency and Fermi velocity", "method": {"name": "r²SCAN", "program": "Our DFT code and BoltzTraP2 26.3.1", "known_error": "In our tests on 28 metals, its plasma frequencies missed the measured ones by 13% in the median and were mostly too high, most of all in the magnets Fe and FeSn, at 1.7 and 2.6 times the measured."}, "notes": ["BoltzTraP2 interpolated the bands from 95 irreducible k-points. The sums over the Fermi surface are at 300 K, without spin–orbit coupling. The plasma frequency is Drude's, unscreened. All electrons are taken to have one mean free path λ, which isn't calculated. Correlations that make electrons heavier are left out.", "The remaining notes are on the crystal's structure and ground state.", "Pr is calculated as trivalent, with its 4f electrons held in the core, so their moment and levels are left out. Its PAW file is pslibrary's, regenerated with an added f projector that was set by agreement with VASP.", "The ground state's values with spin–orbit coupling are our DFT code's without it, plus the changes that VASP finds in r²SCAN, since our DFT code can't add it with our PAW files that hold 4f electrons in the core."], "structure": {"cell": {"a": 5.48, "c": 7.656}, "sites": [["Pr", "1a", 0, 0, 0], ["Pr", "1b", 0, 0, 0.5], ["Pt", "2c", "1/3", "2/3", 0], ["Pt", "6i", 0.5, 0, 0.3002], ["B", "2d", "1/3", "2/3", 0.5]], "relaxed_in": "r²SCAN", "starting_structure": "a calculated one from the Materials Project"}, "values": {"plasma_frequency_eV": 3.92, "rms_fermi_velocity_1e5_m_per_s": 6.02, "resistivity_times_mean_free_path_1e-16_ohm_m2": 20.9, "lowest_plasma_frequency_eV": 2.63, "highest_plasma_frequency_eV": 5.67, "resistivity_times_mean_free_path_along_best_axis_1e-16_ohm_m2": 10.9, "resistivity_times_mean_free_path_along_worst_axis_1e-16_ohm_m2": 38.3}, "ground_state": {"method": "r²SCAN", "program": "our DFT code", "energy_above_hull_meV_per_atom": 3, "magnetic_order_without_4f_moments": "none"}, "notes_on_the_results": {"notes": ["The plasma frequency is 2.63 eV in the ab plane and 5.67 along c, with a root mean square of 3.92. On their own k-mesh, these sums have 0.27 states per eV and atom at the Fermi level.", "The resistivity times λ is 38.3 × 10⁻¹⁶ Ω m² in the ab plane and 10.9 along c, with a harmonic mean of 20.9."]}, "run_times": {"this_property": ["Our DFT code, r²SCAN single point with band energies (12 atoms, 245 k-points, bands at 48 k-points): 26 s on 4 vCPUs (AMD EPYC).", "Our DFT code, r²SCAN single point with band energies, 2 runs (12 atoms, 245 k-points): 9 s (bands at 95 k-points) and 18 s (bands at 320 k-points) on 16 vCPUs (AMD EPYC).", "BoltzTraP2, band interpolation and Boltzmann transport, 2 runs (12 atoms): 6 s (7 bands, 48 irreducible k-points) and 8 s (8 bands, 95 irreducible k-points) on 4 vCPUs (AMD EPYC).", "Together these used 9.9 vCPU-minutes."]}}